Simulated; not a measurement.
{"formula": "SiNF", "space_group": "Pmn2_1", "property": "Seebeck coefficient against doping and temperature", "of": {"carriers": "holes"}, "method": {"name": "Boltzmann equation at a constant relaxation time, on HSE06's bands with spin–orbit coupling, as our own script fitted them to its levels and r²SCAN's", "program": "The DFT code and BoltzTraP2 26.3.1", "known_error": "In our only tests with gaps over 1 eV in r²SCAN, on three oxides and TiCoSb, whose gaps reach 2.2 eV, it fell short of all 14 measured coefficients, typically by a third."}, "notes": ["BoltzTraP2 interpolated the bands from 513 k-points that symmetry leaves distinct, and misses further points near the edges by about 1 meV.", "Each mass is that of one parabolic band with as many holes and the same conductivity or Seebeck coefficient.", "The values without an axis are for grains of all orientations side by side.", "While one sign of carrier conducts, the coefficient depends on how the relaxation time changes with energy, and not on its length. The second set of values has scattering in proportion to the density of states, which in doped crystals missed measurements by more, nearly always falling short, and sometimes had the wrong sign.", "Doping only moves the Fermi level in the static crystal's bands, which is crude at 10²¹ per cm³. Phonon drag and polarons are left out, and whether the crystal can be so doped or so heated isn't calculated.", "The remaining notes are on the crystal's structure and ground state.", "The gap in r²SCAN+rVV10 is typically 20 to 30% too narrow, by our tests."], "caution": "Some of these results are doubtful; see the notes after them.", "structure": {"cell": {"a": 2.892, "b": 4.823, "c": 4.829}, "sites": [["Si", "2a", 0, 0.1114, 0], ["N", "2a", 0, 0.984, 0.3332], ["F", "2a", 0, 0.4399, 0.0243]], "relaxed_in": "r²SCAN+rVV10", "starting_structure": "a calculated one from the Alexandria database"}, "values": {"net_doping_per_cm3": [1e+18, 1e+19, 1e+20, 1e+21], "seebeck_coefficient_microvolt_per_K": {"300 K": [594, 397, 208, 73], "600 K": [693, 495, 300, 131], "900 K": [751, 553, 356, 173]}, "seebeck_coefficient_with_scattering_by_density_of_states_microvolt_per_K": {"300 K": [535, 339, 155, 32], "600 K": [629, 431, 238, 78], "900 K": [686, 488, 293, 118]}, "seebeck_coefficient_by_axis_microvolt_per_K": {"a": {"300 K": [597, 400, 212, 83], "600 K": [709, 511, 317, 153], "900 K": [782, 584, 388, 210]}, "b": {"300 K": [589, 392, 202, 56], "600 K": [673, 475, 279, 101], "900 K": [718, 520, 323, 135]}, "c": {"300 K": [594, 397, 208, 74], "600 K": [694, 496, 302, 132], "900 K": [751, 553, 356, 173]}}, "conductivity_over_relaxation_time_1e18_per_ohm_m_s": {"300 K": [0.021, 0.21, 2.0, 18], "600 K": [0.019, 0.19, 1.8, 17], "900 K": [0.017, 0.17, 1.7, 15]}, "conductivity_over_relaxation_time_by_axis_1e18_per_ohm_m_s": {"a": {"300 K": [0.0047, 0.047, 0.46, 4.3], "600 K": [0.0045, 0.045, 0.45, 4.4], "900 K": [0.0045, 0.045, 0.45, 4.5]}, "b": {"300 K": [0.0075, 0.075, 0.73, 5.6], "600 K": [0.0062, 0.061, 0.6, 4.7], "900 K": [0.0049, 0.049, 0.48, 3.9]}, "c": {"300 K": [0.051, 0.5, 4.9, 43], "600 K": [0.045, 0.45, 4.5, 41], "900 K": [0.041, 0.41, 4.1, 38]}}, "fermi_level_below_the_valence_band_top_eV": {"300 K": [-0.11, -0.05, 0.02, 0.14], "600 K": [-0.29, -0.17, -0.04, 0.12], "900 K": [-0.49, -0.31, -0.12, 0.09]}, "conductivity_mass_in_electron_masses": {"300 K": [1.3, 1.4, 1.4, 1.6], "600 K": [1.5, 1.5, 1.5, 1.7], "900 K": [1.7, 1.7, 1.7, 1.8]}, "seebeck_mass_in_electron_masses": {"300 K": [2.2, 2.2, 2.2, 2.5], "600 K": [2.3, 2.4, 2.4, 2.5], "900 K": [2.4, 2.4, 2.5, 2.5]}, "highest_power_factor_over_relaxation_time_1e10_W_per_m_K2_s": {"300 K": 10, "600 K": 28, "900 K": 46}, "doping_at_that_power_factor_per_cm3": {"300 K": 3e+20, "600 K": 9e+20, "900 K": 1e+21}, "seebeck_coefficient_at_that_power_factor_microvolt_per_K": {"300 K": 128, "600 K": 138, "900 K": 173}, "gap_of_these_bands_eV": 6.86}, "ground_state": {"method": "r²SCAN+rVV10", "program": "dft", "energy_above_hull_meV_per_atom": 13, "magnetic_order": "none"}, "notes_on_the_results": {"notes": ["The bands are r²SCAN's, corrected by a fit to HSE06's own levels at 96 k-points. Near the edges the fit misses a point that is left out of it by about 10 meV, on average.", "The bands have a gap of 6.86 eV, against a gap of 5.95 eV in r²SCAN with spin–orbit coupling.", "Within 0.3 eV of their top, the valence bands have maxima at the zone-boundary point k = (0, 0.5, 0) (one valley). Here k is in the reciprocal axes of the conventional cell. Valleys with a barrier of under 15 meV between them count as one.", "The highest power factor is sought among the dopings of 10¹⁷ to 10²¹ per cm³ that give the coefficient the carriers' own sign, and leave the Fermi level within 0.5 eV of the gap. At 900 K it is still rising at one of those limits.", "The remaining notes are on the crystal's structure and ground state.", "The crystal lies 13 meV per atom above another structure of this formula, one from our own calculations in space group Pca2_1."]}, "run_times": {"this_property": ["r²SCAN single point, 2 runs (6 atoms): 4 s (128 k-points) and 9 s (576 k-points) on 4 vCPUs (Intel Xeon).", "r²SCAN single point with band energies, 2 runs (6 atoms, 128 k-points): 5 s (bands at 4 k-points) and 11 s (bands at 141 k-points) on 4 vCPUs (Intel Xeon).", "r²SCAN+SOC single point with band energies, 3 runs (6 atoms, 128 k-points): from 8 s (bands at 116 k-points) to 18 s (bands at 249 k-points) on 16 vCPUs (Intel Xeon), summing to 38 s.", "r²SCAN+SOC single point with band energies, 3 runs (6 atoms, 128 k-points): from 11 s (bands at 4 k-points) to 19 s (bands at 28 k-points) on 4 vCPUs (Intel Xeon), summing to 43 s.", "Gaussian-process model of a hybrid's correction to the bands, 4 runs: 2 s each on 4 vCPUs (AMD EPYC), summing to 8 s.", "HSE06+SOC single point with band energies, 3 runs (6 atoms, 108 k-points, light settings): from 37 s (bands at 28 k-points) to 56 s (bands at 20 k-points) on 16 vCPUs (Intel Xeon), summing to 2.5 min.", "BoltzTraP2, band interpolation and Boltzmann transport (6 atoms, 8 bands, 513 irreducible k-points): 45 s on 4 vCPUs (AMD EPYC).", "BoltzTraP2, band interpolation and search for valleys (6 atoms, 8 bands, 513 irreducible k-points): 39 s on 4 vCPUs (AMD EPYC).", "Together these used 61 vCPU-minutes."]}}